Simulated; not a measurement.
{"fragment": "SiH3", "formula": "SiH3", "face": "Rh(111)", "about": "Part of a network of reactions for the thermal atomic layer deposition of Rh on itself. The slab was cut from the crystal at rev-vdW-DF2's lattice (a = 3.811 Å), and is 6.6 Å thick, with its lowest 50% of atoms held. In rev-vdW-DF2's tests of this slab with Cl, CO and an adatom, a finer k-mesh than the energies' moved an energy of adsorption by up to 0.01 eV (0.6%), a wider cell (where the site was the same) by 0.04 eV (2.1%), and more held layers by 0.06 eV (3.0%), where the percentages are of those energies' mean size. The clean slab has no moment in rev-vdW-DF2, but r²SCAN+rVV10 has a magnetic state that is 3 meV an atom lower, which isn't used.", "method": "Plane-wave PAW DFT. rev-vdW-DF2 made the structures and vibrations, from starts that learned potentials proposed, and r²SCAN+rVV10, optB88-vdW and RPBE are single points on those structures. optB88-vdW is close kin to rev-vdW-DF2, so their agreement shows little, and RPBE has no dispersion, so it binds large fragments too weakly. A star marks what is adsorbed. Each fragment is alone in its cell on a clean face, where a film that grows is crowded and rough. Energies are electronic, with no zero-point energy unless they say so. The slab is Rh64, with its lowest 32 atoms held, in a cell of 1.01 nm² by 22.5 Å, with a dipole correction. Its k-mesh is 2×2 shifted for structures and 3×3 shifted for energies, which are extrapolated from a Gaussian smearing of 0.2 eV. Each energy had a search for lower electronic states. rev-vdW-DF2's also tested for a magnet, and the other methods have spin only where it found one. Free molecules and solids were relaxed in rev-vdW-DF2 too, in cells and meshes of their own, and each method has one cutoff for them and the slab. Atoms count as bonded within 1.22 times the sum of their covalent radii plus 0.1 Å, and hollows of different stacking aren't told apart. Wavenumbers are with the slab held still, so by the reduced mass the stretch of a bond to one of its atoms is too low, by up to about half where that atom is much the lighter.", "search": "The learned potential PET-MAD relaxed 32 starts, which were made by docking it at random sites. It then tried 16 changes to the lowest. Another learned potential relaxed 96 more starts. DFT relaxed 4 of the proposed structures.", "known_errors": ["Against 9 binding energies of H, O and small molecules on Ru, Rh and Ir, derived from measurements, the mean absolute error was 0.33 eV (29% of the mean size) in rev-vdW-DF2, 0.49 (43%) in r²SCAN+rVV10, 0.33 (29%) in optB88-vdW and 0.29 (25%) in RPBE. In rev-vdW-DF2, all of them were too strong. RPBE's error is mostly that of NH₃ and two alkanes, which it binds too weakly or not at all. In rev-vdW-DF2, 7 differences between them of over 0.2 eV (0.61 on average) were 25% off, and 100% had the right sign. So rev-vdW-DF2 missed our pass mark (0.2 eV and 25%, with differences under 50% off and 85% right in sign). Trends between faces are barely tested. No measured case had a halogen, a precursor or a large ligand, or was on Mo or a compound.", "A random 75 early fragments were searched again, about three times as hard and from another seed. In rev-vdW-DF2 that found a state over 0.1 eV lower (3% of a mean formation energy) in 6 of them, by at most 0.8 eV. The larger ones among them had had about 50 to 65 starts on PET-MAD, where later ones have 112."], "first_starts_that_became_something_else_on_PET-MAD": {"SiH* + 2 H*": 29, "3 H* + Si*": 2}, "run_times": ["a search for a fragment's poses with the learned potential PET-MAD (68 atoms): 138 s on 16 vCPUs (AMD EPYC).", "relaxations with a learned potential, and not DFT (68 atoms): 27 s on one shared H100.", "rev-vdW-DF2 relaxation of a slab, 5 runs (64 to 68 atoms): 27 to 128 s each on 16 vCPUs (AMD EPYC).", "rev-vdW-DF2 single point on a slab, with a search for lower electronic states, 2 runs (64 atoms): 21 to 254 s each on 16 vCPUs (AMD EPYC).", "r²SCAN+rVV10 single point on a slab, with a search for lower electronic states (64 atoms): 103 s on 16 vCPUs (AMD EPYC).", "optB88-vdW single point on a slab, with a search for lower electronic states (64 atoms): 43 s on 16 vCPUs (AMD EPYC).", "RPBE single point on a slab, with a search for lower electronic states (64 atoms): 26 s on 16 vCPUs (AMD EPYC)."]}